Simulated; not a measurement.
{"formula": "Li6Gd(BO3)3", "space_group": "P2_1/c", "property": "magnetic ground state among collinear orders", "method": {"name": "r²SCAN", "program": "dft", "known_error": "On compounds whose moments are Gd's in our tests, it told rightly whether a magnet has a net moment or is an antiferromagnet in 74 of 88, and gave a net moment to 14 of the 68 antiferromagnets. Its competing phases and elements may have used any of our builds. Put on one zero, their energies agreed within 0.13 meV per atom in nine of ten, but about one magnetic run in fifty ended in another state."}, "notes": ["The moments are spins alone, and a site's is that within a sphere whose radius is about 0.4 of its atom's shortest bond.", "The gap in r²SCAN is typically 20 to 30% too narrow, by our tests."], "caution": "Some of these results are doubtful; see the notes after them.", "values": {"magnetic_order": "antiferromagnetic", "kind_of_order_is_decided_in_this_method": false, "net_moment_μB_per_formula_unit": 0.0, "site_moments_μB": {"Gd": [6.87, -6.87]}, "list_of_orders": [{"order": "the ground state's order (spins opposed in all of the Gd–Gd pairs at 3.88 Å, all at 6.56 Å and none at 7.21 Å)", "energy_meV_per_magnetic_atom": -0.5}, {"order": "spins opposed in all of the Gd–Gd pairs at 3.88 Å, none at 6.56 Å and none at 7.21 Å", "energy_meV_per_magnetic_atom": -0.5}, {"order": "spins opposed in all of the Gd–Gd pairs at 3.88 Å, none at 6.56 Å and all at 7.21 Å", "energy_meV_per_magnetic_atom": -0.5}, {"order": "spins opposed in all of the Gd–Gd pairs at 3.88 Å, all at 6.56 Å and all at 7.21 Å", "energy_meV_per_magnetic_atom": -0.5}, {"order": "parallel spins", "energy_meV_per_magnetic_atom": 0}]}, "structure": {"cell": {"a": 7.207, "b": 16.4, "c": 6.672, "beta": 105.39}, "sites": [["Li", "4e", 0.0588, 0.2042, 0.0479], ["Li", "4e", 0.0463, 0.5298, 0.1704], ["Li", "4e", 0.1933, 0.0346, 0.0556], ["Li", "4e", 0.2141, 0.7056, 0.8664], ["Li", "4e", 0.362, 0.5518, 0.9193], ["Li", "4e", 0.4288, 0.5031, 0.3243], ["Gd", "4e", 0.4194, 0.1898, 0.8477], ["B", "4e", 0.058, 0.1142, 0.6882], ["B", "4e", 0.2121, 0.6199, 0.4981], ["B", "4e", 0.4158, 0.1344, 0.3382], ["O", "4e", 0.0351, 0.5874, 0.4126], ["O", "4e", 0.0738, 0.1971, 0.726], ["O", "4e", 0.1072, 0.5772, 0.9245], ["O", "4e", 0.221, 0.0676, 0.7707], ["O", "4e", 0.2368, 0.7015, 0.5544], ["O", "4e", 0.3472, 0.1839, 0.1667], ["O", "4e", 0.3777, 0.5729, 0.538], ["O", "4e", 0.4135, 0.0521, 0.3236], ["O", "4e", 0.5035, 0.6728, 0.9733]], "relaxed_in": "r²SCAN", "starting_structure": "a measured one from the Crystallography Open Database"}, "ground_state": {"method": "r²SCAN", "program": "dft", "energy_above_hull_meV_per_atom": 6}, "notes_on_the_results": {"notes": ["By their coarse meshes of k-points, the list's energies can be several meV off.", "The lowest orders that were compared lie within 1 meV per magnetic atom of each other, so in this method the crystal would order only below about 10 K, if at all, unless other pairs of spins couple more strongly.", "The magnetic order is undecided, since the lowest states are too close to rank with confidence. One of them has a net moment of 3.5 μB per formula unit, and the values are for another. Spins are opposed in all of the Gd–Gd pairs at 3.88 Å. The spins form alternating (101) layers, 2.1 Å apart.", "This is the lowest state found from 14 collinear starts. The list's distances and energies, per Gd, are from rougher runs with fewer k-points, on the structure relaxed from parallel spins. With the full k-points, and relaxed only where that promised a gain, this state lies 0.5 meV per Gd below parallel spins. Relaxing this order promised next to no gain, so its structure is the one to which the parallel start relaxed. The gap depends on the order: in r²SCAN and on the same k-points, another state, with a net moment of 3.5 μB per formula unit, has a gap that is 0.06 eV narrower. The list leaves out further states, from −0.2 up."]}}